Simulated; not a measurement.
{"formula": "BiTeI", "space_group": "P3m1", "property": "the optical frequencies, with the atoms that move in each", "method": {"name": "lattice dynamics at Γ, starting from the crystal as relaxed in PBE0", "program": "our DFT code", "run_in": "PBE0", "as_run": ["Our DFT code calculated the vibrations at Γ by perturbation theory in PBE0, for the relaxed crystal."], "in_general": "The harmonic frequencies at the zone centre of the primitive cell are calculated in the ground state's own method and magnetic order, for a metal or an insulator. They leave out the longitudinal shift, anharmonicity and the rest of the zone, so they can't show that a crystal is stable. Against 15 or more crystals' measurements, r²SCAN's and HSE06's highest frequency was typically 2 or 3% off, more if soft. Our DFT code gives the force constants, or VASP the forces on displaced atoms, from which our own scripts take them. The scripts impose the crystal's symmetry and the acoustic sum rule, and find the modes.", "caveats": ["It is sometimes given in P3, a subgroup of this structure's P3m1."]}, "notes": ["Our DFT code calculated the vibrations at Γ by perturbation theory in PBE0, for the relaxed crystal."], "structure": {"cell": {"a": 4.382, "c": 7.419}, "sites": [["Bi", "1a", 0, 0, 0], ["Te", "1b", "1/3", "2/3", 0.2258], ["I", "1c", "2/3", "1/3", 0.7205]], "relaxed_in": "PBE0", "starting_structure": "a calculated one from the Materials Project"}, "values": {"lowest_optical_vibration_at_Γ_in_cm⁻¹": 58, "highest_vibration_at_Γ_without_the_longitudinal_shift_in_cm⁻¹": 154}, "notes_on_the_results": {"notes": ["Optical vibrations at Γ in cm⁻¹, each with the element that has the largest share of its kinetic energy: 58 (×2, 65% I), 99 (69% I), 109 (×2, 72% Te), 154 (49% Te). In a polar crystal these are the transverse frequencies.", "Each element's frequency in cm⁻¹, if one of its atoms moved in every primitive cell, all in step, with the other atoms held, as a root mean square over sites and directions: Bi 80, Te 102 and I 68. The root mean square of all the frequencies at Γ, with the three acoustic ones as zero, is 84 cm⁻¹."]}, "run_times": {"this_calculation": ["Our DFT code, PBE0 DFPT Γ-point phonons with their ground state (3 atoms, 144 k-points): 2.2 min on 32 vCPUs (Intel Xeon)."]}}